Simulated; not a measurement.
{"formula": "C12H12CoN10O2", "space_group": "Aea2", "property": "relaxed structure and formation energy", "method": {"name": "r²SCAN+rVV10", "program": "dft", "known_error": "On molecular and organic crystals with hydrogen in our tests, none with a Hubbard U, it put 14 formation energies 0.1 eV per atom below their measured enthalpies, and made volumes 5% too small, on average. Its competing phases and elements may have used any of our builds. Put on one zero, their energies agreed within 0.13 meV per atom in nine of ten, but about one magnetic run in fifty ended in another state."}, "notes": ["The hull is built from a list of measured and predicted phases of these elements, in the same method. Most of those were relaxed by a learned potential and then loosely by DFT, which in a few left the potential's cell as it was.", "In our tests the cohesive energies of 22 transition metals missed by 0.4 eV per atom on average, and a compound carries its elements' errors in proportion.", "The formation energy leaves out zero-point energy, which matters with so much hydrogen.", "An organic compound can lie far above the hull and still keep, since its bonds change only over high barriers.", "The groups are judged by their atoms' distances, and leave out bonds to metals.", "A label such as C1 counts that element's sites, in the structure's order.", "The formation energy is relative to ferromagnetic fcc Co (lower in r²SCAN+rVV10 than its usual form), graphite, O₂ molecules, N₂ molecules and H₂ molecules.", "Our list of phases has no other structure of this formula, so none was compared.", "Without a U, the gap in r²SCAN+rVV10 of a compound with moments on an open d shell can be several times too narrow.", "r²SCAN+rVV10 can choose the wrong magnetic order, or give one to a crystal that really has none."], "caution": "Some of these results are doubtful; see the notes after them.", "values": {"formation_energy_eV_per_atom": -0.076, "energy_above_hull_meV_per_atom": 240, "cohesive_energy_eV_per_atom": 4.92, "band_gap_eV": 1.59, "gap_is_direct": false, "least_direct_gap_eV": 1.61, "density_g_per_cm3": 1.76, "volume_Å3_per_atom": 9.86, "magnetic_order": "ferromagnetic", "kind_of_order_is_decided_in_this_method": false, "net_moment_μB_per_formula_unit": 3.0, "covalent_groups_of_non_metals_per_formula_unit": {"C6H4N5": 2, "H2O": 2}, "dimensions_of_bonding": 2, "is_polar": true, "nearest_neighbours_Å": {"O–H": 0.97, "C–H": 1.08, "N–N": 1.32, "C–N": 1.33, "C–C": 1.38, "Co–O": 2.02}, "neighbours": {"Co": "2 O at 2.02 and 2.10 Å and 4 N (2 at 2.13 and 2 at 2.14 Å) [CoO₂N₄ octahedron]", "C1 and C3": "1 H at 1.08 Å, 1 N at 1.34 Å and 1 C at 1.38 Å (N–C–C 123°)", "C2 and C5": "1 H at 1.08 Å and 2 C at 1.38 to 1.40 Å (C–C–C 119°)", "C4": "3 C (1 at 1.39, 1 at 1.40 and 1 at 1.46 Å)", "C6": "2 N at 1.33 and 1.35 Å and 1 C at 1.46 Å", "O1 and O2": "2 H at 0.97 to 0.99 Å (108 to 112° apart) and 1 Co at 2.02 to 2.10 Å", "N1": "2 C at 1.34 Å (118° apart) and 1 Co at 2.13 Å", "N2": "2 N at 1.32 and 1.33 Å (111° apart) and 1 Co at 2.14 Å", "N3 and N4": "1 N at 1.33 Å and 1 C at 1.33 to 1.35 Å (N–N–C 104 to 106°)", "N5": "2 N at 1.32 and 1.33 Å (108° apart)", "H1, H3, H5 and H6": "1 C at 1.08 Å", "H2": "1 O at 0.99 Å, facing 1 N at 1.74 Å (O–H···N 172°)", "H4": "1 O at 0.97 Å, facing 1 N at 2.01 Å (O–H···N 175°)"}, "lowest_mixture_of_other_formulas": [{"formula": "C3H6N6", "space_group": "P2_1/c", "share_of_atoms": 0.608, "formation_energy_eV_per_atom": -0.23}, {"formula": "C", "share_of_atoms": 0.189}, {"formula": "NH4CH2O2N", "space_group": "Ibam", "share_of_atoms": 0.149, "formation_energy_eV_per_atom": -0.731, "structure_is_from": "the Materials Project"}, {"formula": "Co3O4", "space_group": "Fd-3m", "share_of_atoms": 0.047, "formation_energy_eV_per_atom": -1.409, "structure_is_from": "the Materials Project"}, {"formula": "Co", "share_of_atoms": 0.007}], "energy_above_that_mixture_meV_per_atom": 240}, "structure": {"cell": {"a": 12.401, "b": 15.98, "c": 7.363}, "sites": [["Co", "4a", 0, 0, 0.0064], ["C", "8b", 0.0278, 0.1857, 0.1044], ["C", "8b", 0.0693, 0.2661, 0.0997], ["C", "8b", 0.1449, 0.1404, 0.8836], ["C", "8b", 0.1559, 0.2827, 0.984], ["C", "8b", 0.1935, 0.2181, 0.8737], ["C", "8b", 0.2124, 0.3625, 0.9909], ["O", "4a", 0, 0, 0.2916], ["O", "4a", 0, 0, 0.7323], ["N", "8b", 0.064, 0.1235, 0.999], ["N", "8b", 0.1595, 0.4488, 0.5075], ["N", "8b", 0.1696, 0.4363, 0.0422], ["N", "8b", 0.1816, 0.3693, 0.4661], ["N", "8b", 0.2481, 0.4894, 0.5521], ["H", "8b", 0.0368, 0.33, 0.6969], ["H", "8b", 0.0567, 0.4733, 0.1576], ["H", "8b", 0.0392, 0.3134, 0.1918], ["H", "8b", 0.0585, 0.4807, 0.8693], ["H", "8b", 0.1721, 0.0897, 0.7976], ["H", "8b", 0.2608, 0.2279, 0.783]], "relaxed_in": "r²SCAN+rVV10", "before_relaxation": {"source": "a measured one from the Crystallography Open Database", "space_group": "Aea2", "cell": {"a": 12.638, "b": 15.921, "c": 7.56}, "sites": [["Co", "4a", 0, 0, 0], ["C", "8b", 0.03, 0.1876, 0.1001], ["C", "8b", 0.0727, 0.2678, 0.0999], ["C", "8b", 0.143, 0.1437, 0.8801], ["C", "8b", 0.1572, 0.2851, 0.9858], ["C", "8b", 0.1916, 0.2215, 0.8737], ["C", "8b", 0.214, 0.3655, 0.9944], ["O", "4a", 0, 0, 0.2804], ["O", "4a", 0, 0, 0.7302], ["N", "8b", 0.0641, 0.1256, 0.9945], ["N", "8b", 0.1596, 0.4516, 0.5045], ["N", "8b", 0.1724, 0.4397, 0.044], ["N", "8b", 0.1824, 0.3709, 0.4671], ["N", "8b", 0.2457, 0.4929, 0.5501], ["H", "8b", 0.0236, 0.3251, 0.6802], ["H", "8b", 0.039, 0.4795, 0.1702], ["H", "8b", 0.0473, 0.3084, 0.1772], ["H", "8b", 0.056, 0.4914, 0.8292], ["H", "8b", 0.1652, 0.1019, 0.8072], ["H", "8b", 0.2471, 0.2299, 0.7932]]}}, "measured": ["Measured at 98 K: a = 12.638 Å, b = 15.921 Å and c = 7.560 Å (Inorganica Chimica Acta, 2012; COD 1512643). The relaxed volume is 4.1% smaller. In the measured cell, the relaxed fractional coordinates put every atom but H within 0.08 Å of its measured place, and every H within 0.34 Å. A measured place of H is often rough, above all where it was found with X-rays, which hardly see H and put it too near the atom that it is bonded to."], "notes_on_the_results": {"notes": ["DFT reaches this structure both by itself and after a learned potential has taken the relaxation's first steps. No distortion of lower symmetry was looked for, except any that an order of spins or orbitals brings, so the crystal may be unstable against one.", "Another state ties with parallel spins, which are shown by convention.", "The strongest bonds, judged by their lengths, form layers, and the shortest contact between those is N–H at 1.74 Å. Between atoms other than H it is O–N at 2.72 Å.", "The magnetic order is undecided, since the lowest states are too close to rank with confidence. The spins lie 7.2 Å or more apart and hardly couple, so they would be paramagnetic at all but the lowest temperatures.", "The gap depends on the order: in r²SCAN+rVV10 and on the same k-points, another state, with opposed spins and no net moment, has a gap that is 0.05 eV wider.", "The band gap is indirect, from the zone-boundary point k = (0, 1, 0) to a point near k = (0, 0, 0.55). Both edges of the gap belong to the minority spin. The least direct gap within one spin lies at a point near k = (0, 1, 0.27). Here k is in the reciprocal axes of the conventional cell."]}, "run_times": {"relaxation_and_ground_state": ["The learned potential PET-OMat, first guess at the structure, which DFT may not use (74 atoms): 29 s on 4 vCPUs (AMD EPYC).", "r²SCAN+rVV10 single point, 14 runs: from 11 s (74 atoms, 12 k-points, light settings) to 42 s (148 atoms, 8 k-points, spin-polarised, light settings) on 16 vCPUs (AMD EPYC), summing to 5.6 min.", "r²SCAN+rVV10 relaxation, 7 runs (spin-polarised): from 29 s (74 atoms, 18 k-points, 2 steps) to 5.8 min (148 atoms, 54 k-points, 2 steps) on 16 vCPUs (AMD EPYC), summing to 13 min.", "r²SCAN+rVV10 single point with band energies, 2 runs (74 atoms, 108 k-points, spin-polarised): 86 s (bands at 18 k-points) and 87 s (bands at 32 k-points) on 16 vCPUs (AMD EPYC).", "Together these used 5.7 vCPU-hours."]}}